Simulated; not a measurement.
{"formula": "Ti12CuZn3", "space_group": "P4/mmm", "property": "altermagnetism and spin splitting", "method": {"name": "r²SCAN", "program": "dft", "known_error": "Its classing of a given order agreed with a second analysis for all 137 antiferromagnets in our tests, so it is as sure as the calculated order and structure."}, "notes": ["The remaining notes are on the crystal's structure and ground state.", "r²SCAN can give a metal moments that are too large, or that the real one lacks, and can choose the wrong order."], "values": {"is_altermagnet": false, "largest_spin_moment_within_a_sphere_μB": 0.6}, "structure": {"cell": {"a": 4.006, "c": 15.94}, "sites": [["Ti", "1a", 0, 0, 0], ["Ti", "1b", 0, 0, 0.5], ["Ti", "2g", 0, 0, 0.2483], ["Ti", "4i", 0, 0.5, 0.1228], ["Ti", "4i", 0, 0.5, 0.3744], ["Cu", "1c", 0.5, 0.5, 0], ["Zn", "1d", 0.5, 0.5, 0.5], ["Zn", "2h", 0.5, 0.5, 0.2483]], "relaxed_in": "r²SCAN", "starting_structure": "a calculated one from the Alexandria database"}, "ground_state": {"method": "r²SCAN", "program": "dft", "energy_above_hull_meV_per_atom": 48, "magnetic_order": "antiferromagnetic"}, "notes_on_the_results": {"notes": ["In the calculated order, spins are opposed in all of the Ti4–Ti4 pairs at 2.83 Å and in all of the Ti5–Ti5 pairs at 2.83 Å. An element's sites are numbered as they come in the structure. The real crystal's pattern can be another.", "It isn't an altermagnet, since an inversion takes one spin's atoms to the other's, which makes the two spins' bands the same at every k-point. None of the orders that were searched is one."]}}